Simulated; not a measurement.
{"property": "core-level binding energies and their shifts (XPS)", "surface": "bare Co(0001)", "species": "triazole (1,2,4-triazole), adsorbed whole. 1 of its N is bonded to 1 Co of the surface.", "structure_from": "r²SCAN+rVV10 in our DFT code relaxed it, after a search with a learned potential. It's the lowest structure found in which the adsorbate stays whole, and its reactions, which may lead lower, weren't searched for. In that functional it lies at -1.18 eV from the clean slab and the free adsorbate.", "series": ["Core levels after adsorption of aromatic rings on bare Co(0001), changing the ring", "Core levels after adsorption of triazole on the close-packed faces of bare metals, changing the metal", "Core levels after adsorption of triazole on the metals, nitrides and oxides that meet in selective deposition, changing the surface"], "slab": "The slab was cut from the bulk crystal, with 4 atomic layers. The lowest 2 are held at the bulk's places. Here its cell has 64 Co, 2 C, 3 N and 3 H in all, on 0.84 nm², which makes 1.19 of the added species per nm².", "definition": "A binding energy is the energy that takes one electron out of that atom's core shell, with the other electrons relaxed and the nuclei held, as in the main line of an X-ray photoelectron spectrum (XPS). It counts from the Fermi level. For a shift from a gas, the clean face's work function is added. A shift is this line less the other, so that a positive one is a higher binding energy. Its initial-state part is the change in the depth of the shell's Kohn–Sham level without a hole, and its final-state part is the rest, which is negative where the hole is better screened. Satellites, multiplets and vibrations are left out.", "method": "Plane-wave PAW DFT in VASP 6.6.1, in r²SCAN, RPBE and PBEsol, all on that one structure, with a cutoff of 450 eV, real-space projectors, Gaussian smearing of 0.15 eV, a shifted 3×3 mesh, and the Coulomb kernel cut off across the vacuum. The PAW files are Co, C, N_GW and H. Each energy is the difference of two self-consistent total energies, with and without the hole (ΔSCF). The hole is spherical and has no spin, and the rest of the core is frozen. The runs are spin-polarised, with a free moment. The electron goes to the Fermi level. Our own classical correction, for a charge and its mirror image with the calculated dipole, takes out the repulsion of the hole's periodic images. Charges are Bader's, from critic2, and count the hole's own. They're only a rough guide to a shift, since a hole makes its atom's basin swell, and the border between two atoms of one element moves easily. So a species' gain of Bader electrons overstates what the hole draws from the slab, most of all where its atom is bonded to the surface. A bond here is a distance within about 0.4 Å of the sum of two covalent radii.", "scale": "The calculation gives only differences, so each functional is made to match one measured line of each element, which no shift depends on: N 1s at 405.52 eV in NH3 gas (as given by Jana and Herbert, 2023); C 1s at 290.84 eV in CH4 gas (as given by Wang and Chong, 2025); Co 2p3/2 at 778.06 eV from the Fermi level in CoTe₂ (as given by Shelke et al., 2025).", "known_errors": "Our lab check was on faces of metals, clean and with atoms or small molecules. r²SCAN missed 19 measured shifts of the substrate's own top atoms by 0.07 eV on average, or 20% of their mean size (RPBE by 0.06 eV and PBEsol by 0.06 eV), and by 0.1 at most, and had the right sign in 15 of the 15 of 0.2 eV or more. It missed 34 binding energies by 0.20 eV on average, or 0.05% (RPBE by 0.26 eV and PBEsol by 0.27 eV), and by 0.7 at most. In a change of those from one species or surface to another it missed by 0.29 eV, or 23% of the changes' mean size. That met our own marks. It had no case like this one, with such a species on this sort of substrate, so these values' errors may be larger. The scale of Co is set in a metallic crystal, and carries over to other materials less well. On such scales r²SCAN's binding energies of gases were off from measurements by -0.1 to +0.1 eV for Sn, -1.2 to -0.3 eV for Ti, -1.1 to -0.3 eV for Cr, +0.3 to +0.4 eV for Fe and +0.2 to +0.9 eV for Co (at most 0.3%), and no other element was tested. A distance between such a line and another element's has that error too, and shifts between like compounds should be surer. On the molecules by which we chose the PAW files, r²SCAN's shifts differed on average from those of all-electron PySCF, whose whole core relaxes, by 0.04 eV for N (1%; 8 molecules; 0.02 eV in the final-state part alone), 0.05 eV for C (1%; 10 molecules; 0.03 eV in the final-state part alone) and 0.04 eV for Co (5%; 2 molecules; 0.17 eV in the final-state part alone). In tests on Al, Cu or Ru, a line moved by 0.02 eV on average and 0.07 at most with the holes twice as far apart, at the same coverage (6 holes, in PBEsol); by 0.01 eV on average and 0.02 at most with a finer k-mesh (6 holes, in PBEsol); by 0.04 eV on average and 0.14 at most with a cutoff of 600 eV and exact projectors (6 holes, in r²SCAN). At the top of a tall species the holes' distance moved one by 0.11 eV. No thicker slab of a metal was tested. No shift of a surface species from a free molecule was checked against measurements, and such a one also has the error of the face's vacuum level. The lines are for this coverage, and include the field of the species in the other cells. In three PBEsol tests outside metals, a quarter of the coverage moved a line by 0.14 to 0.37 eV, or 14 to 27% of the species' change to the vacuum level. A line also depends on its structure: bonds 0.02 Å shorter moved one molecule's Hf 4f by 0.22 eV.", "substrate": {"about": "Its own lines are of a hole in a supercell of 36 atoms of the bulk crystal, at the slab's calculated lattice. The scales' crystals have lattices of their own, so even a pure metal's line can differ a little from the one that sets its scale.", "binding_energy_eV": {"Co 2p3/2": {"r²SCAN": 778.42, "RPBE": 778.29, "PBEsol": 778.35}}, "clean_face's_work_function_eV": {"r²SCAN": 5.01, "RPBE": 4.78, "PBEsol": 5.1}, "work_function_with_the_species_in_r²SCAN_eV": 3.91}, "lines": [{"line": "N 1s", "atom": "N1", "which_is": "N in triazole, bonded to C and N, and to Co of the surface", "atoms_like_it_with_itself": 1, "bond_lengths_ang": {"C": [1.33], "N": [1.35], "surface Co": [2.01]}, "height_over_the_clean_face's_outermost_heavy_atom_ang": 2.2, "binding_energy_eV": {"r²SCAN": 400.16, "RPBE": 400.13, "PBEsol": 400.28}, "shifts": [{"from": "free triazole's N bonded to C and N", "eV": {"r²SCAN": -0.62, "RPBE": -0.79, "PBEsol": -0.53}, "initial-state_part_in_r²SCAN_eV": 2.32, "final-state_part_in_r²SCAN_eV": -2.94}], "in_r²SCAN": {"bader_charge_without_and_with_the_hole_e": [-0.78, -0.84], "species'_gain_of_bader_electrons_with_the_hole": 0.74, "correction_for_the_hole's_images_already_included_eV": 0.0}}, {"line": "C 1s", "atom": "C2", "which_is": "C in triazole, bonded to H and 2 N", "atoms_like_it_with_itself": 1, "bond_lengths_ang": {"H": [1.08], "N": [1.33, 1.35]}, "height_over_the_clean_face's_outermost_heavy_atom_ang": 3.2, "binding_energy_eV": {"r²SCAN": 285.85, "RPBE": 285.72, "PBEsol": 285.77}, "shifts": [{"from": "free triazole's C bonded to H and 2 N (the one at 292.12 eV in r²SCAN, 1.32 and 1.36 Å from its heavy neighbours)", "eV": {"r²SCAN": -1.26, "RPBE": -1.47, "PBEsol": -1.28}, "initial-state_part_in_r²SCAN_eV": 1.64, "final-state_part_in_r²SCAN_eV": -2.9}], "in_r²SCAN": {"bader_charge_without_and_with_the_hole_e": [1.06, -0.27], "species'_gain_of_bader_electrons_with_the_hole": 0.71, "moment_without_and_with_the_hole_muB": [-0.01, -0.11], "correction_for_the_hole's_images_already_included_eV": 0.0}}, {"line": "C 1s", "atom": "C3", "which_is": "C in triazole, bonded to H and 2 N", "atoms_like_it_with_itself": 1, "bond_lengths_ang": {"H": [1.08], "N": [1.32, 1.34]}, "height_over_the_clean_face's_outermost_heavy_atom_ang": 4.2, "doubt": "The hole draws much of an electron from the slab, although it lies over 4 Å above the surface. That state may be weak in a spectrum, whose main line would then lie higher.", "binding_energy_eV": {"r²SCAN": 286.35, "RPBE": 286.22, "PBEsol": 286.28}, "shifts": [{"from": "free triazole's C bonded to H and 2 N (the one at 292.76 eV in r²SCAN, 1.32 and 1.34 Å from its heavy neighbours)", "eV": {"r²SCAN": -1.39, "RPBE": -1.58, "PBEsol": -1.38}, "initial-state_part_in_r²SCAN_eV": 1.46, "final-state_part_in_r²SCAN_eV": -2.85}], "in_r²SCAN": {"bader_charge_without_and_with_the_hole_e": [1.07, -0.25], "species'_gain_of_bader_electrons_with_the_hole": 0.81, "moment_without_and_with_the_hole_muB": [-0.01, -0.16], "correction_for_the_hole's_images_already_included_eV": -0.01}}, {"line": "N 1s", "atom": "N4", "which_is": "N in triazole, bonded to H, C and N", "atoms_like_it_with_itself": 1, "bond_lengths_ang": {"H": [1.02], "C": [1.34], "N": [1.35]}, "height_over_the_clean_face's_outermost_heavy_atom_ang": 2.9, "binding_energy_eV": {"r²SCAN": 401.13, "RPBE": 401.05, "PBEsol": 401.1}, "shifts": [{"from": "free triazole's N bonded to H, C and N", "eV": {"r²SCAN": -1.5, "RPBE": -1.69, "PBEsol": -1.5}, "initial-state_part_in_r²SCAN_eV": 1.34, "final-state_part_in_r²SCAN_eV": -2.84}], "in_r²SCAN": {"bader_charge_without_and_with_the_hole_e": [-0.89, -0.98], "species'_gain_of_bader_electrons_with_the_hole": 0.72, "correction_for_the_hole's_images_already_included_eV": -0.01}}, {"line": "N 1s", "atom": "N5", "which_is": "N in triazole, bonded to 2 C", "atoms_like_it_with_itself": 1, "bond_lengths_ang": {"C": [1.32, 1.35]}, "height_over_the_clean_face's_outermost_heavy_atom_ang": 4.4, "doubt": "The hole draws much of an electron from the slab, although it lies over 4 Å above the surface. That state may be weak in a spectrum, whose main line would then lie higher.", "binding_energy_eV": {"r²SCAN": 399.15, "RPBE": 399.05, "PBEsol": 399.1}, "shifts": [{"from": "free triazole's N bonded to 2 C", "eV": {"r²SCAN": -0.85, "RPBE": -1.07, "PBEsol": -0.91}, "initial-state_part_in_r²SCAN_eV": 1.46, "final-state_part_in_r²SCAN_eV": -2.31}], "in_r²SCAN": {"bader_charge_without_and_with_the_hole_e": [-1.23, -1.17], "species'_gain_of_bader_electrons_with_the_hole": 0.7, "correction_for_the_hole's_images_already_included_eV": -0.03}}, {"line": "Co 2p3/2", "atom": "Co6", "which_is": "surface Co bonded to 9 Co, and to N of the species", "atoms_like_it_with_itself": 1, "bond_lengths_ang": {"Co": "2.48 to 2.53", "species N": [2.01]}, "height_over_the_clean_face's_outermost_heavy_atom_ang": 0.2, "doubt": "The atom has a moment, so its measured line is split by the hole's spin, and this is only about the mean of those parts.", "binding_energy_eV": {"r²SCAN": 778.36, "RPBE": 778.21, "PBEsol": 778.27}, "shifts": [{"from": "the substrate's own line", "eV": {"r²SCAN": -0.05, "RPBE": -0.08, "PBEsol": -0.08}, "initial-state_part_in_r²SCAN_eV": -0.17, "final-state_part_in_r²SCAN_eV": 0.12}], "in_r²SCAN": {"bader_charge_without_and_with_the_hole_e": [0.15, 0.05], "moment_without_and_with_the_hole_muB": [1.76, 0.53], "correction_for_the_hole's_images_already_included_eV": -0.01}}], "agreement_of_the_functionals": {"shifts_whose_sign_they_agree_on": 5, "shifts_whose_sign_they_disagree_on": 0, "other_shifts_within_0.1_eV_of_zero_in_one_or_more": 1, "their_mean_span": "0.18 eV, or 20% of the shifts' mean size"}, "clean_face's_top_atoms'_binding_energies_in_r²SCAN_eV": ["Co bonded to 9 Co, 0.0 Å deep: 778.28", "Co bonded to 12 Co, 1.9 Å deep: 778.47"], "structure": {"about": "In Å, with z along the outward normal. The atoms with lines are numbered, and the rest of the species and the slab's nearest atoms follow.", "cell_ang": [[9.853, 0.0, 0.0], [-4.927, 8.533, 0.0], [0.0, 0.0, 21.0]], "atoms": ["N1 0.00 0.00 0.00", "C2 -0.81 0.48 0.94", "C3 0.73 -0.44 2.02", "N4 0.99 -0.59 0.72", "N5 -0.40 0.22 2.20", "Co6 -0.03 0.02 -2.01", "H -1.71 1.01 0.68", "H 1.37 -0.83 2.80", "H 1.75 -1.04 0.22", "Co 1.20 2.17 -2.22", "Co -1.27 -2.12 -2.22", "Co 2.45 0.02 -2.24", "Co -2.51 0.02 -2.23", "Co -1.27 2.17 -2.23", "Co 1.21 -2.13 -2.24", "Co 1.17 0.73 -4.11", "Co -0.04 -1.37 -4.11", "Co -1.25 0.73 -4.11", "Co 3.66 -2.11 -2.20", "Co 2.43 -1.40 -4.15", "Co -0.04 2.88 -4.14", "Co -2.51 -1.40 -4.14"]}, "run_times": ["the ground state of a slab in VASP, in PBEsol and then RPBE and then r²SCAN (72 atoms): 4,943 s on 16 vCPUs (AMD EPYC).", "a core hole of a slab in VASP, in PBEsol and then RPBE and then r²SCAN, 6 runs (72 atoms): 4,487 to 7,435 s each on 16 vCPUs (AMD EPYC, Intel Xeon)."]}